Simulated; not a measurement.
{"formula": "Ba2HI2F", "space_group": "P-4m2", "property": "spin–orbit splittings at the band edges", "method": {"name": "r²SCAN with spin–orbit coupling", "program": "dft", "known_error": "In our tests on 11 semiconductors with no atom heavier than tellurium, r²SCAN's split-off energies were typically 5% under the measured ones (in Carrier and Wei, arXiv:cond-mat/0403409), while its gaps are usually too narrow, and its spin splittings have had only one test against measurement (Sakano et al., arXiv:1205.3005)."}, "notes": ["The bands, and so the gap, were made self-consistent with spin–orbit coupling, with no atom moved.", "Coordinates of k are in the reciprocal axes of the conventional cell.", "The remaining notes are on the crystal's structure and ground state.", "The gap of a halide in r²SCAN+rVV10 is typically 25 to 35% too narrow, by our tests.", "With spin–orbit coupling a gap in r²SCAN+rVV10 is usually too narrow, so it needn't be nearer the real one than the gap without."], "structure": {"cell": {"a": 4.689, "c": 7.743}, "sites": [["Ba", "2g", 0, 0.5, 0.1703], ["H", "1a", 0, 0, 0], ["I", "2g", 0, 0.5, 0.6567], ["F", "1b", 0.5, 0.5, 0]], "relaxed_in": "r²SCAN+rVV10", "starting_structure": "a calculated one from the Open Quantum Materials Database"}, "values": {"r²SCAN_gap_without_the_coupling_eV": 4.06, "r²SCAN_gap_with_the_coupling_eV": 3.9, "valence_top_at": "near k = (0.04, 0.04, 0.5)", "conduction_bottom_at": "Z", "valence_spin_splitting_meV": 50, "valence_spin_splitting_coefficient_α_eV_Å": 0.31, "conduction_spin_splitting_meV": 0, "conduction_spin_splitting_coefficient_α_eV_Å": 0.06}, "ground_state": {"method": "r²SCAN+rVV10", "program": "dft", "energy_above_hull_meV_per_atom": 0, "magnetic_order": "none"}, "notes_on_the_results": {"notes": ["Without the coupling, the valence edge at Z has three levels within 461 meV. With it, the second pair of levels there lies 262 meV lower than the first, and the third 1.07 eV lower. The closest fit to one threefold level has a split-off energy of 879 meV. That doesn't count as a value, since levels so far apart may be unrelated, and fit by chance.", "Without the coupling, the conduction edge isn't a threefold level that lies clear of the other bands, so it gets no split-off energy.", "Spins at the valence edge: the band's two branches lie 50 meV apart. The edge lies 0.079 Å⁻¹ from Z, where time reversal makes them meet, and 14 meV higher than the band there. Near Z they part by 2αk, with a linear coefficient α of 0.31 eV Å across [0 0 1] and next to nothing along it. The spins turn the opposite way to k as k goes round the point, in Dresselhaus's pattern. Their component along any one axis makes up at most 50% of their squared length, with each direction of k weighted by its splitting squared. Rashba's pattern makes up 0% of the spins' squared length, with the same weights.", "Spins at the conduction edge: the band's two branches lie within 1 meV of each other. Near Z they part by 2αk, with a linear coefficient α of 0.06 eV Å across [0 0 1] and next to nothing along it. The spins turn the opposite way to k as k goes round the point, in Dresselhaus's pattern. Their component along any one axis makes up at most 50% of their squared length, with each direction of k weighted by its splitting squared. Rashba's pattern makes up 0% of the spins' squared length, with the same weights."]}, "run_times": {"this_property": ["r²SCAN single point, 2 runs (6 atoms): 8 s (216 k-points) and 9 s (75 k-points) on 4 vCPUs (Intel Xeon).", "r²SCAN single point with band energies, 2 runs (6 atoms, 75 k-points): 9 s (bands at 28 k-points) and 29 s (bands at 63 k-points) on 4 vCPUs (Intel Xeon).", "r²SCAN+SOC single point with band energies (6 atoms, 75 k-points, with a search for the band edges over many further k-points): 19 s on 16 vCPUs (Intel Xeon).", "Together these used 8.7 vCPU-minutes."]}}